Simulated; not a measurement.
{"formula": "NiW3(PO4)6", "space_group": "P1", "property": "Bader charges", "method": {"name": "r²SCAN+U (U = 2.4 eV on Ni and 3 eV on W), with Bader's analysis of the density", "program": "our DFT code", "known_error": "In our tests on over 100 crystals, our DFT code's and VASP's mean charges of an element differed by 0.01 e in the median, and by about 0.3 e at most, in perchlorates, where our DFT code's match a calculation with all the electrons."}, "notes": ["Sites are numbered by element in the order of the structure's list, and are given only where an element's atoms differ by 0.05 e or more.", "A Bader charge is not an oxidation state: in a salt it's usually smaller, and in an alloy it also counts how the atoms share the space.", "Our own script averages the atoms' charges, and gives any maximum of the density on a bond between two like atoms of a non-metal or metalloid to those atoms.", "The values leave out spin–orbit coupling.", "The remaining notes are on the crystal's structure and ground state.", "The gap in r²SCAN+U may be too narrow, but a U on Mo or W can also open a gap in a crystal that is really a metal.", "The magnetic orders were compared without spin–orbit coupling, which is strong on W, and can change which is lowest.", "r²SCAN+U can choose the wrong magnetic order, or give one to a crystal that really has none.", "With a U, an order of the d orbitals can distort a crystal far more than it really does."], "caution": "The crystal's structure or ground state is in some doubt; see the notes after the results.", "structure": {"cell": {"a": 8.525, "b": 8.54, "c": 8.804, "alpha": 90.23, "beta": 118.53, "gamma": 119.93}, "sites": [["Ni", "1a", 0, 0, 0], ["W", "1a", 0.0025, 0.5053, 0.4963], ["W", "1a", 0.4221, 0.7126, 0.1411], ["W", "1a", 0.4276, 0.2123, 0.6481], ["P", "1a", 0.2086, 0.3844, 0.3141], ["P", "1a", 0.2123, 0.3237, 0.8211], ["P", "1a", 0.4906, 0.1113, 0.311], ["P", "1a", 0.4957, 0.8892, 0.8198], ["P", "1a", 0.9284, 0.8236, 0.3158], ["P", "1a", 0.9356, 0.6071, 0.8288], ["O", "1a", 0.0416, 0.2105, 0.1546], ["O", "1a", 0.0464, 0.1642, 0.8378], ["O", "1a", 0.0938, 0.4595, 0.3538], ["O", "1a", 0.1016, 0.5891, 0.9924], ["O", "1a", 0.1198, 0.3749, 0.6494], ["O", "1a", 0.1376, 0.989, 0.5017], ["O", "1a", 0.2818, 0.7511, 0.6348], ["O", "1a", 0.326, 0.1236, 0.1552], ["O", "1a", 0.3353, 0.3474, 0.4927], ["O", "1a", 0.3651, 0.281, 0.8062], ["O", "1a", 0.3735, 0.5112, 0.9881], ["O", "1a", 0.3869, 0.5544, 0.3025], ["O", "1a", 0.4496, 0.8606, 0.9699], ["O", "1a", 0.4559, 0.9115, 0.2783], ["O", "1a", 0.492, 0.1414, 0.488], ["O", "1a", 0.5277, 0.0861, 0.8005], ["O", "1a", 0.6751, 0.8813, 0.8463], ["O", "1a", 0.7102, 0.4386, 0.7875], ["O", "1a", 0.7192, 0.2543, 0.3582], ["O", "1a", 0.7412, 0.8335, 0.2858], ["O", "1a", 0.8787, 0.6311, 0.3488], ["O", "1a", 0.9277, 0.5435, 0.6581], ["O", "1a", 0.9626, 0.7913, 0.8459], ["O", "1a", 0.969, 0.8418, 0.1692]], "relaxed_in": "r²SCAN+U (U = 2.4 eV on Ni and 3 eV on W)", "starting_structure": "a calculated one from the Materials Project"}, "values": {"mean_charges_e": {"Ni": 1.51, "W": 3.15, "P": 3.9, "O": -1.43}, "charges_of_unlike_sites_e": {"W1": 3.07, "W2": 3.05, "W3": 3.34, "O1": -1.5, "O2": -1.49, "O3": -1.39, "O4": -1.45, "O5": -1.47, "O6": -1.37, "O7": -1.44, "O8": -1.5, "O9": -1.39, "O10": -1.35, "O11": -1.4, "O12": -1.44, "O13": -1.46, "O14": -1.38, "O15": -1.4, "O16": -1.33, "O17": -1.5, "O18": -1.36, "O19": -1.46, "O20": -1.45, "O21": -1.43, "O22": -1.42, "O23": -1.49, "O24": -1.5}, "mean_basin_volumes_Å3": {"Ni": 8.5, "W": 9.2, "P": 2.8, "O": 16.0}}, "ground_state": {"method": "r²SCAN+U", "program": "our DFT code", "energy_above_hull_meV_per_atom": 20, "magnetic_order": "ferrimagnetic", "kind_of_order_is_decided_in_this_method": false}, "notes_on_the_results": {"notes": ["The basins leave out 6% of the cell, where the density is under 0.001 electrons per bohr³.", "The remaining notes are on the crystal's structure and ground state.", "The crystal's relaxation began in space group R3 with 34 atoms in the primitive cell, and didn't keep that symmetry."]}, "run_times": {"this_property": ["Our DFT code, r²SCAN+U single point with Bader charges (68 atoms, 64 k-points, spin-polarised): 17 min on 16 vCPUs (AMD EPYC)."]}}